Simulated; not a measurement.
{"formula": "RbReCl6", "space_group": "R-3", "property": "orbital make-up of the electronic states", "method": {"name": "r²SCAN+rVV10, with Löwdin's projections of the states", "program": "our DFT code", "known_error": "In our tests on 61 crystals, our DFT code and VASP agreed within 0.05 eV on a centre and 1 point on a share nine times in ten, but another choice of orbitals often changes a share by 10 to 60% of itself, and typically moves a centre by 0.1 eV, or by 0.3 for an early metal's d and 0.7 for a metal's p."}, "notes": ["Our DFT code projects the states on free atoms' orbitals, made orthogonal by Löwdin's method, and our own script averages over energy, so counts and shares are approximate.", "A shell's centre is the mean energy of the middle 80% of its filled states, over all its element's atoms, and its marks are the means around their 10% and 90% points. Its count includes its share of the bonds, so a formally empty shell has one too.", "Energies are from the Fermi level, and states are counted down to −12 eV, or −17 for Rb 4p and Cl 3p. A shell may have gaps between its marks, so its centre is a mean and needn't be a level. Weight in a distant band can pull a mark far out, and the centre too.", "Densities of states are of both spins, and are converged to about 5%, except beside narrow peaks and in dips. Those at the Fermi level are averaged over about 0.1 eV, so beside a steep edge they take in its tail.", "The empty d shell of Rb isn't projected on, though those of Ca, Sr and Ba are. So the other atoms' figures take in part of that weight, and can read up to about a fifth higher than they would beside one of those three.", "The rest of the states lies in shells that aren't named, such as most elements' outer s, or in no orbital, as between the atoms. Most metals' empty p shells aren't projected on, so their neighbours' counts and shares take in part of that weight.", "These states are calculated without spin–orbit coupling, which would split Rb 4p and Re 5d.", "The remaining notes are on the crystal's structure and ground state.", "Without a U, r²SCAN+rVV10 can turn an insulating oxide or halide with moments into a metal.", "The magnetic orders were compared without spin–orbit coupling, which is strong on Re, and can change which is lowest.", "r²SCAN+rVV10 can give a metal moments that are too large, or that the real one lacks, and can choose the wrong order."], "caution": "The crystal's structure or ground state is in some doubt; see the notes after the results.", "values": {"filled_shells": {"Rb 4p": {"electrons_per_atom": 6.0, "centre_eV": -9.72, "lower_mark_eV": -9.8, "upper_mark_eV": -9.7}, "Re 5d": {"electrons_per_atom": 4.8, "centre_eV": -3.86, "lower_mark_eV": -5.3, "upper_mark_eV": -0.2}, "Cl 3p": {"electrons_per_atom": 5.4, "centre_eV": -2.83, "lower_mark_eV": -5.1, "upper_mark_eV": -1.3}}, "states_at_the_fermi_level_per_eV_per_atom": 0.42, "mean_states_per_eV_per_atom_in_ranges_from_the_fermi_level": {"−1.5 to 0 eV": 0.55, "−0.3 to 0 eV": 0.59, "0 to 0.3 eV": 0.42, "0 to 1.5 eV": 0.26}, "shares_at_the_fermi_level_percent": {"Re 5d": 49, "Cl 3p": 49, "the rest": 2}, "states_at_the_fermi_level_per_eV_per_atom_of_its_element": {"Re 5d": 1.65, "Cl 3p": 0.27}}, "structure": {"cell": {"a": 9.151, "c": 8.463}, "sites": [["Rb", "3a", 0, 0, 0], ["Re", "3b", 0, 0, 0.5], ["Cl", "18f", 0.0525, 0.2272, 0.659]], "relaxed_in": "r²SCAN+rVV10", "starting_structure": "a calculated one, made by putting other elements into a structure from the Materials Project or the Crystallography Open Database and relaxing it with the learned potential PET-OMat"}, "ground_state": {"method": "r²SCAN+rVV10", "program": "our DFT code", "energy_above_hull_meV_per_atom": 9, "magnetic_order": "ferromagnetic"}, "notes_on_the_results": {"notes": ["Within 1.5 eV of the Fermi level the density of states, per eV and atom and averaged over about 0.1 eV, is highest (2.01) at −1.35 eV. It stays above half of that from −2.63 to −1.23 eV, which reaches beyond those 1.5 eV. Unaveraged, it is under 0.002, as in a gap or a very light band, from about +0.33 to +1.08 eV.", "The remaining notes are on the crystal's structure and ground state.", "Another structure of this formula, one from Alexandria in space group C2/c, lies 8 meV per atom below the crystal.", "The Re ions lie on a symmetry axis and, by a rough count from the net moment, may have their d level partly filled. Uniform strains that split it led to no clearly lower state, but no run started from a Jahn–Teller distortion that alternates from ion to ion. So r²SCAN+rVV10 could have missed a gap that needs such a distortion, or an order of the orbitals or charges.", "Spin–orbit coupling takes the ground state's density of states at the Fermi level from 0.42 to 0.32 per eV per atom."]}, "run_times": {"this_property": ["Our DFT code, r²SCAN+rVV10 single point with density of states (8 atoms, 6×6×6 k-mesh, 12×12×12 k-mesh for the density of states, spin-polarised): 43 s on 16 vCPUs (Intel Xeon)."]}}